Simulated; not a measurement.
{"formula": "Ag4Te", "space_group": "I4/m", "property": "Bader charges", "method": {"name": "r²SCAN, with Bader's analysis of the density", "program": "our DFT code", "known_error": "In our tests on over 100 crystals, our DFT code's and VASP's mean charges of an element differed by 0.01 e in the median, and by about 0.3 e at most, in perchlorates, where our DFT code's match a calculation with all the electrons."}, "notes": ["A Bader charge is not an oxidation state: in a salt it's usually smaller, and in an alloy it also counts how the atoms share the space.", "Our own script averages the atoms' charges, and gives any maximum of the density on a bond between two like atoms of a non-metal or metalloid to those atoms.", "Electrons between the atoms, as in an electride, count as an atom's unless the density has a maximum there.", "The values leave out spin–orbit coupling."], "values": {"mean_charges_e": {"Ag": 0.07, "Te": -0.3}, "mean_basin_volumes_Å3": {"Ag": 18.3, "Te": 26.0}}, "structure": {"cell": {"a": 6.913, "c": 4.147}, "sites": [["Ag", "8h", 0.1854, 0.405, 0], ["Te", "2a", 0, 0, 0]], "relaxed_in": "r²SCAN", "starting_structure": "a calculated one from the Alexandria database"}, "ground_state": {"method": "r²SCAN", "program": "our DFT code", "energy_above_hull_meV_per_atom": 98, "magnetic_order": "none"}, "run_times": {"this_property": ["Our DFT code, r²SCAN single point with Bader charges (5 atoms, 864 k-points): 18 s on 4 vCPUs (AMD EPYC)."]}}